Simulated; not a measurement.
{"formula": "NiGe", "space_group": "Pnma", "property": "surface energy and work function", "of": {"face": "(0 1 1)", "termination": "Ge, with Ni at 0.83 Å beneath it as cut"}, "method": {"name": "r²SCAN on a slab", "program": "dft", "known_error": "In our r²SCAN tests, work functions were 0.2 eV too low on average and up to 0.7 (37 faces of 16 crystals), and five elements' mean surface energies within 21% of measurement; compounds' are untested."}, "notes": ["The slab has no spin, so any moment that Ni would take up at the face is left out.", "The surface stress is rough: in our test on one face of a metal, it went from 0.8 to 1.9 N/m with the mesh and the thickness.", "The cut breaks 22.4 Ni–Ge (2.39 to 2.44 Å), 5.6 Ge–Ge (2.84 Å) and 5.6 Ni–Ni (2.82 Å) bonds per nm², for the two new faces together.", "The slab is bare and stoichiometric. A learned potential (PET-OMat) chose its cut and starting positions, from which r²SCAN relaxed it. A reconstruction may have been missed, and no other thickness was tried."], "values": {"surface_energy_J_per_m2": 1.32, "work_function_eV": 4.75, "tensile_surface_stress_averaged_over_directions_N_per_m": 0.5, "outer_atoms_move_out_from_slab_middle_A": {"Ge": -0.08}}, "structure": {"cell": {"a": 5.295, "b": 3.464, "c": 5.794}, "sites": [["Ni", "4c", 0.0053, 0.25, 0.1925], ["Ge", "4c", 0.1904, 0.25, 0.5869]], "relaxed_in": "r²SCAN", "starting_structure": "a measured one from the Crystallography Open Database", "slab": {"atoms": 32, "thickness_A": 11.9, "surface_cell": {"a": 5.29, "b": 6.75, "gamma": 90.0}}}, "ground_state": {"method": "r²SCAN", "program": "dft", "energy_above_hull_meV_per_atom": 0, "magnetic_order": "none"}, "run_times": {"this_property": ["The learned potential PET-OMat, screening and relaxations of candidate slabs, 3 runs (at most 112 atoms): from 31 s (1 face) to 3.7 min (14 faces) on 16 vCPUs (AMD EPYC), summing to 5.1 min.", "r²SCAN relaxation in a fixed cell, 3 runs (cell with vacuum, 4 steps): from 2.7 min (24 atoms, 55 k-points) to 13 min (48 atoms, 42 k-points) on 16 vCPUs, summing to 20 min.", "r²SCAN single point, 6 runs: from 26 s (8 atoms, 1,936 k-points) to 8.8 min (48 atoms, 88 k-points, cell with vacuum) on 16 vCPUs, summing to 13 min.", "Together these used 10 vCPU-hours.", "These runs were for 3 cuts of its faces together."]}}